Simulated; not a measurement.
{"material": "amorphous SiO₂/largely crystalline HfO₂ with an oxide layer of 75% Dy and 25% Ce", "family": "dipole layers between amorphous silica and largely crystalline hafnia", "design": {"dopant": "Ce", "codopant": "Dy", "share": 75}, "added_cations_1e14_per_cm2": {"Ce": 1.81, "Dy": 5.44}, "method": "Learned potentials made this structure. NEP89 quenched the two films, and PET-MAD relaxed them, and then, with every mass set to 25 u, melted the middle of the stack at 5000 K, held it at 3200 K for 4.5 ps, cooled it to 1400 K in 9 ps and then to 100 K, and relaxed it. r²SCAN in our DFT code at 500 eV (PAW, Γ point, dipole correction) then relaxed it for up to 12 steps, towards 0.12 eV/Å. Atoms tagged 0 stayed where the potentials put them, and those tagged 2 moved as one body. The undoped stacks' and crystalline oxides' values were calculated beforehand in our DFT code, with the same PAW files. A threshold shift is the vacuum step of a blank, which is the same stack with a layer of HfO₂, less this stack's. The learned potential is poor for open 4f shells, so it melted Y in place of Dy, and only the DFT relaxation tells the two apart. There Dy is trivalent, with its 4f electrons held in the core, so their levels are left out of the gap.", "check_against_measurements": "This method missed its check: for six elements, differences between mean shifts were 0.32 V off, where 0.25 was allowed and predicting no change gives 0.44. That supports a large change's direction, and not its size. The other quantities are unchecked. No measured shift was compared for Ce. Measured with Dy alone, in other stacks: about −0.25 V from a 1 nm cap, of which an unknown share reached the interface (Van Elshocht et al., Journal of Vacuum Science and Technology B 27, 209, 2009).", "limits": "There is no silicon channel, gate metal or fixed charge, and the layer was put at the interface by hand. The potentials have no explicit long-range electrostatics. PET-MAD's energies favour large dipoles more than r²SCAN's do, so it probably exaggerates differences between layers. The slab's free faces can set its gap. The melt's height is fixed by an assumed volume for each oxide, which the added thickness mostly repeats.", "note": "This is one small glass. Its step scatters from glass to glass by 0.6 to 1.2 V, depending on the layer, so only the mean of many is a prediction. A state's shares are as our DFT code divides it among the atoms, and another division would give other shares.", "caution": "Some of these results are doubtful; see the notes after them.", "zero_of_the_shifts": "The blank only adds HfO₂ to HfO₂, which should shift nothing, yet its vacuum step lies 0.26 ± 0.05 V from that of the stack with no layer, for an unknown cause. So the zero of these shifts is unsure by about that much, and those from the blank were mostly more negative than the measured ones.", "threshold_shift_of_all_cells_V": {"mean": -0.515, "standard_error": 0.065, "cells": 123, "mean_from_the_stack_with_no_layer": -0.246}, "r2SCAN": {"vacuum_step_hafnia_less_silica_eV": -1.661, "slab_gap_eV": 1.471, "highest_filled_state_shares": {"Si": 0.02, "O": 0.94, "Hf": 0.03, "Ce": 0.0, "Dy": 0.01}, "lowest_empty_state_shares": {"Si": 0.0, "O": 0.03, "Hf": 0.0, "Ce": 0.97, "Dy": 0.0}, "threshold_shift_V": -0.314, "largest_force_left_eV_per_angstrom": 0.059, "dopants": {"Ce": {"effective_coordination_number": 5.21, "oxygen_bond_angstrom": 2.26, "share_of_its_oxygens_on_Si": 0.54, "share_of_its_oxygens_on_Hf": 0.38}, "Dy": {"effective_coordination_number": 5.31, "oxygen_bond_angstrom": 2.262, "share_of_its_oxygens_on_Si": 0.62, "share_of_its_oxygens_on_Hf": 0.35}}, "Si_O_Si_bridges": 39, "oxygens_on_one_Si": 18, "O_O_bonds": 0}, "structure_from_the_learned_potentials": {"cell_angstrom": [10.5, 10.5, 29.0], "elements": "Si Si O O O Si O Si Si O O Si O O Si O O O O O O Si O O Si Si Si Si O O O Si O O O O Si O Si O O O O O Si O O O Si O O Si O Si O O Si O O O Si O Si O O O O O Si O Si O O O O Hf O Hf O Hf O O Hf O Hf Hf O O Hf O O O Hf O Hf O Hf O O O Hf O Hf O Hf Hf O Hf O O O O O O O O O O O O Hf O O O O Hf Hf O O Hf O O O Hf Hf Hf O Hf O O Hf O O O O O O Ce O O Dy Dy Dy O O O O O Ce O O O Dy Dy Dy", "tags": "011011000100011110110110101111011001110111111100100100111010000011000100212111112222122221121212211111221112212111212121221212121222212221112211111111111111111111111", "positions_angstrom": [[5.265, 9.789, 6.061], [7.555, 5.777, 9.11], [7.397, 7.704, 14.166], [4.364, 3.748, 6.466], [2.853, 5.551, 14.99], [10.312, 5.007, 10.095], [2.082, 4.79, 7.116], [4.171, 7.804, 8.074], [0.012, 1.104, 6.788], [2.122, 9.612, 16.443], [4.382, 6.175, 7.794], [0.307, 8.926, 5.796], [2.952, 1.602, 7.271], [8.714, 9.377, 12.048], [0.388, 7.735, 10.364], [7.285, 2.892, 13.551], [0.35, 4.89, 13.91], [5.263, 8.869, 7.438], [8.732, 5.453, 10.221], [7.252, 5.316, 12.502], [6.665, 4.502, 8.586], [3.832, 6.693, 15.673], [1.798, 2.933, 8.993], [0.81, 10.486, 5.9], [9.908, 10.416, 12.425], [8.231, 9.89, 6.033], [2.43, 0.73, 16.379], [5.296, 7.446, 10.788], [2.513, 4.849, 12.12], [0.898, 1.209, 16.068], [0.596, 0.721, 8.286], [6.623, 3.843, 12.428], [1.578, 2.762, 13.408], [3.448, 6.298, 5.425], [4.139, 8.991, 5.135], [5.954, 8.372, 11.914], [1.954, 10.059, 10.873], [6.614, 3.178, 10.89], [2.056, 1.378, 8.604], [1.54, 8.761, 9.952], [9.456, 8.132, 9.62], [0.501, 0.225, 11.265], [6.608, 6.806, 9.984], [4.952, 3.973, 12.772], [1.159, 4.135, 12.698], [2.77, 9.536, 12.137], [1.498, 8.148, 5.005], [10.365, 4.466, 8.593], [7.864, 1.386, 13.922], [6.758, 9.815, 5.374], [2.825, 8.132, 7.216], [5.741, 3.498, 9.533], [8.307, 6.558, 7.886], [2.994, 7.885, 5.608], [4.304, 8.053, 9.655], [2.723, 0.57, 9.828], [4.033, 4.782, 11.639], [8.932, 0.849, 6.425], [0.831, 6.255, 9.907], [9.318, 9.075, 5.107], [3.603, 5.219, 6.686], [0.397, 2.699, 6.677], [4.455, 2.186, 7.072], [5.073, 0.924, 6.235], [4.37, 4.142, 10.169], [0.174, 4.098, 11.368], [5.297, 2.321, 8.471], [10.45, 8.149, 7.215], [1.056, 3.74, 7.786], [4.455, 6.327, 11.578], [9.045, 8.014, 8.044], [8.076, 9.159, 7.466], [2.076, 5.73, 23.935], [3.493, 1.22, 15.311], [9.072, 5.73, 23.932], [9.063, 8.622, 18.617], [7.298, 4.852, 18.153], [3.817, 5.748, 19.897], [5.301, 1.778, 19.502], [7.137, 0.746, 19.89], [9.065, 2.92, 23.991], [2.071, 0.479, 23.941], [0.323, 1.771, 23.569], [0.327, 0.518, 21.986], [9.118, 3.712, 18.285], [9.079, 9.608, 22.472], [9.077, 0.481, 23.943], [0.322, 3.244, 22.183], [3.824, 7.019, 23.567], [0.001, 2.268, 18.764], [9.114, 7.212, 20.157], [5.574, 8.169, 23.994], [7.306, 6.006, 19.868], [5.57, 0.479, 23.928], [2.033, 8.538, 18.214], [7.332, 0.512, 21.985], [2.075, 4.357, 22.464], [9.031, 4.65, 20.205], [2.014, 4.596, 20.365], [2.149, 1.876, 20.194], [5.766, 3.417, 18.335], [5.576, 9.894, 20.35], [9.069, 4.355, 22.466], [7.31, 5.766, 21.985], [0.408, 6.117, 19.891], [3.696, 0.56, 19.787], [1.897, 3.642, 16.519], [5.567, 4.359, 22.468], [2.076, 2.921, 23.992], [0.133, 7.548, 11.956], [2.074, 8.172, 23.993], [0.245, 9.873, 18.28], [1.993, 9.776, 20.237], [7.667, 2.35, 18.788], [7.328, 8.49, 22.182], [9.45, 4.248, 16.377], [5.569, 5.727, 23.946], [9.076, 10.219, 20.29], [3.812, 0.51, 21.98], [3.818, 4.235, 18.544], [5.575, 9.601, 22.464], [5.567, 2.92, 23.992], [2.273, 7.087, 19.787], [3.825, 8.486, 22.174], [0.247, 9.819, 13.695], [3.819, 1.77, 23.561], [1.957, 3.255, 18.584], [3.821, 3.234, 22.167], [5.686, 4.622, 20.335], [7.323, 7.019, 23.569], [0.327, 8.49, 22.172], [0.328, 5.767, 21.98], [7.317, 3.24, 22.173], [0.459, 0.644, 19.869], [0.327, 7.023, 23.563], [2.076, 9.607, 22.466], [3.828, 5.763, 21.983], [5.72, 8.699, 18.376], [7.378, 7.381, 18.374], [5.31, 7.067, 19.601], [7.32, 1.773, 23.563], [9.079, 8.169, 23.995], [2.79, 1.331, 17.91], [0.479, 4.779, 18.394], [5.826, 8.527, 16.419], [3.754, 7.909, 14.572], [8.763, 1.302, 15.284], [8.129, 7.361, 12.24], [6.671, 0.357, 13.867], [5.246, 5.959, 15.892], [10.262, 9.806, 15.804], [3.793, 3.372, 15.127], [10.447, 2.744, 14.957], [0.625, 7.557, 15.281], [9.134, 1.299, 12.826], [0.292, 7.348, 18.207], [3.003, 7.045, 17.091], [7.332, 9.958, 18.428], [0.881, 5.715, 16.112], [5.373, 3.061, 16.536], [3.864, 9.475, 18.484], [8.834, 8.451, 16.652], [7.251, 6.823, 16.17], [1.771, 8.116, 13.459], [5.618, 9.079, 14.13]]}, "structure_after_r2SCAN": {"cell_angstrom": [10.5, 10.5, 29.0], "elements": "Si Si O O O Si O Si Si O O Si O O Si O O O O O O Si O O Si Si Si Si O O O Si O O O O Si O Si O O O O O Si O O O Si O O Si O Si O O Si O O O Si O Si O O O O O Si O Si O O O O Hf O Hf O Hf O O Hf O Hf Hf O O Hf O O O Hf O Hf O Hf O O O Hf O Hf O Hf Hf O Hf O O O O O O O O O O O O Hf O O O O Hf Hf O O Hf O O O Hf Hf Hf O Hf O O Hf O O O O O O Ce O O Dy Dy Dy O O O O O Ce O O O Dy Dy Dy", "tags": "011011000100011110110110101111011001110111111100100100111010000011000100212111112222122221121212211111221112212111212121221212121222212221112211111111111111111111111", "positions_angstrom": [[5.265, 9.789, 6.061], [7.524, 5.793, 9.095], [7.24, 7.828, 14.047], [4.364, 3.748, 6.466], [2.62, 5.599, 14.813], [10.253, 5.016, 10.075], [2.082, 4.79, 7.116], [4.171, 7.804, 8.074], [0.012, 1.104, 6.788], [1.773, 9.62, 16.157], [4.382, 6.175, 7.794], [0.307, 8.926, 5.796], [2.952, 1.602, 7.271], [8.604, 9.521, 11.881], [0.348, 7.768, 10.397], [7.181, 3.0, 13.54], [0.162, 4.92, 13.736], [5.263, 8.869, 7.438], [8.683, 5.475, 10.219], [7.114, 5.406, 12.469], [6.665, 4.502, 8.586], [3.584, 6.715, 15.542], [1.798, 2.933, 8.991], [0.81, 10.486, 5.9], [9.78, 10.563, 12.282], [8.231, 9.89, 6.033], [2.098, 0.744, 16.149], [5.238, 7.45, 10.742], [2.418, 4.828, 11.992], [0.584, 1.265, 15.868], [0.596, 0.721, 8.286], [6.513, 3.928, 12.402], [1.49, 2.826, 13.379], [3.448, 6.298, 5.425], [4.139, 8.991, 5.135], [5.878, 8.412, 11.834], [1.899, 10.139, 10.876], [6.559, 3.216, 10.891], [2.056, 1.378, 8.604], [1.506, 8.793, 10.013], [9.434, 8.147, 9.621], [0.441, 0.348, 11.183], [6.553, 6.823, 9.935], [4.834, 4.004, 12.704], [1.057, 4.16, 12.597], [2.695, 9.69, 12.176], [1.498, 8.148, 5.005], [10.365, 4.466, 8.593], [7.657, 1.436, 13.753], [6.758, 9.815, 5.374], [2.825, 8.132, 7.216], [5.719, 3.511, 9.515], [8.307, 6.558, 7.886], [2.994, 7.885, 5.608], [4.237, 8.082, 9.644], [2.727, 0.584, 9.828], [3.946, 4.806, 11.548], [8.932, 0.849, 6.425], [0.772, 6.272, 9.976], [9.318, 9.075, 5.107], [3.603, 5.219, 6.686], [0.397, 2.699, 6.677], [4.455, 2.186, 7.072], [5.073, 0.924, 6.235], [4.332, 4.177, 10.09], [0.088, 4.023, 11.284], [5.297, 2.321, 8.471], [10.45, 8.149, 7.215], [1.056, 3.74, 7.786], [4.38, 6.345, 11.529], [9.045, 8.014, 8.044], [8.076, 9.159, 7.466], [1.746, 5.844, 23.673], [3.199, 1.197, 15.112], [8.742, 5.844, 23.67], [8.743, 8.706, 18.43], [6.995, 4.961, 17.871], [3.488, 5.833, 19.624], [4.97, 1.86, 19.182], [6.804, 0.853, 19.621], [8.735, 3.034, 23.729], [1.741, 0.593, 23.679], [-0.007, 1.885, 23.307], [-0.003, 0.632, 21.724], [8.797, 3.794, 18.035], [8.749, 9.723, 22.21], [8.747, 0.595, 23.681], [-0.008, 3.358, 21.921], [3.494, 7.134, 23.306], [-0.331, 2.352, 18.519], [8.791, 7.284, 19.94], [5.244, 8.283, 23.733], [6.968, 6.075, 19.62], [5.24, 0.593, 23.666], [1.708, 8.616, 18.004], [7.002, 0.626, 21.723], [1.745, 4.471, 22.202], [8.704, 4.728, 19.95], [1.688, 4.681, 20.106], [1.833, 1.965, 19.948], [5.438, 3.512, 18.026], [5.247, 10.003, 20.092], [8.74, 4.469, 22.204], [6.98, 5.88, 21.724], [0.086, 6.194, 19.639], [3.381, 0.642, 19.522], [1.572, 3.664, 16.278], [5.237, 4.473, 22.206], [1.746, 3.036, 23.73], [0.045, 7.646, 11.982], [1.744, 8.286, 23.732], [-0.075, 9.96, 18.033], [1.67, 9.863, 19.982], [7.338, 2.456, 18.531], [6.999, 8.604, 21.921], [9.151, 4.296, 16.124], [5.239, 5.841, 23.684], [8.754, 10.314, 20.044], [3.482, 0.624, 21.718], [3.488, 4.306, 18.279], [5.245, 9.715, 22.202], [5.237, 3.034, 23.73], [1.946, 7.171, 19.556], [3.495, 8.6, 21.913], [0.066, 9.986, 13.585], [3.489, 1.884, 23.3], [1.63, 3.326, 18.337], [3.491, 3.348, 21.905], [5.355, 4.713, 20.074], [6.993, 7.133, 23.308], [-0.003, 8.604, 21.911], [-0.001, 5.881, 21.719], [6.987, 3.354, 21.911], [0.141, 0.737, 19.61], [-0.003, 7.137, 23.302], [1.746, 9.722, 22.204], [3.498, 5.877, 21.722], [5.407, 8.797, 18.132], [7.046, 7.489, 18.194], [4.968, 7.154, 19.352], [6.99, 1.887, 23.302], [8.749, 8.284, 23.733], [2.422, 1.346, 17.684], [0.162, 4.856, 18.139], [5.59, 8.618, 16.197], [3.578, 7.945, 14.463], [8.498, 1.243, 15.135], [8.06, 7.476, 12.181], [6.447, 0.454, 13.569], [4.992, 6.021, 15.861], [9.884, 9.895, 15.636], [3.42, 3.346, 14.849], [10.15, 2.787, 14.751], [0.222, 7.61, 15.093], [8.988, 1.442, 12.701], [-0.033, 7.437, 17.996], [2.687, 7.086, 16.915], [7.015, 10.062, 18.184], [0.599, 5.769, 15.89], [5.042, 3.071, 16.262], [3.537, 9.546, 18.226], [8.51, 8.498, 16.491], [6.995, 6.861, 16.016], [1.6, 8.357, 13.517], [5.409, 9.16, 13.959]]}, "notes_on_the_results": {"known_limit": "Where our DFT code holds a lanthanide's 4f shell in the core, it uses pslibrary's PAW files with an added f projector. That projector was set by agreement with VASP, so a repeat in VASP isn't wholly independent. "}, "run_times": ["melt and quench of 2 cells with the learned potential PET-MAD, 64 runs (165 atoms): 2,135 to 6,013 s each on 4 vCPUs (AMD EPYC, Intel Xeon).", "r²SCAN relaxation in our DFT code, 128 runs (165 atoms): 300 to 4,334 s each on 16 vCPUs (AMD EPYC, Intel Xeon).", "HSE06 single point in our DFT code, 4 runs (165 atoms): 596 to 1,143 s each on 16 vCPUs (AMD EPYC, Intel Xeon)."]}